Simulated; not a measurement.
{"formula": "Na2Al2O(BO3)2", "space_group": "P-31c", "property": "dielectric response", "method": {"name": "r²SCAN perturbation theory, at 0 K", "program": "dft", "known_error": "In our tests against measurements, in r²SCAN, electronic permittivities of main-group and closed-shell compounds were typically 4% too high (65 crystals)."}, "notes": ["The indices and the reflectance, at normal incidence, hold well below the gap and above the vibrations, and the polarisability is by Clausius and Mossotti's relation. A single permittivity is a mean over directions, and the single index and the reflectance follow from the mean electronic permittivity. The principal indices are listed lowest first, and the birefringence is their spread.", "Tensors have x along a and y in the plane of a and b, and a Born tensor is that of the atom at its site's listed position, with a row for each direction of the field. An element's sites are numbered in the structure's order.", "The listed frequencies are harmonic, at Γ and transverse, with each degenerate set given once, and a negative one is imaginary. Stability away from Γ wasn't calculated.", "The remaining notes are on the crystal's structure and ground state.", "The gap in r²SCAN is typically 20 to 30% too narrow, by our tests."], "caution": "Some of these results are doubtful; see the notes after them.", "values": {"static_permittivity": null, "electronic_permittivity": 2.39, "ionic_permittivity": null, "refractive_index": 1.55, "principal_refractive_indices": [1.494, 1.572, 1.572], "birefringence": 0.078, "reflectance_below_the_gap": 0.046, "electronic_polarisability_Å3_per_formula_unit": 11.6, "static_permittivity_tensor": null, "electronic_permittivity_tensor": [[2.47, 0, 0], [0, 2.47, 0], [0, 0, 2.23]], "born_charges_e": [{"site": "Na1", "mean": 1.15}, {"site": "Na2", "mean": 1.08, "tensor": [[1.06, -0.02, 0], [0.02, 1.06, 0], [0, 0, 1.12]]}, {"site": "Al", "mean": 2.61, "tensor": [[2.65, 0.22, 0], [-0.22, 2.65, 0], [0, 0, 2.54]]}, {"site": "B", "mean": 2.04, "tensor": [[2.76, 0.22, 0], [-0.22, 2.76, 0], [0, 0, 0.6]]}, {"site": "O1", "mean": -1.72, "tensor": [[-1.37, 0, 0], [0, -1.37, 0], [0, 0, -2.41]]}, {"site": "O2", "mean": -1.64, "tensor": [[-2.03, -0.63, 0.14], [-0.59, -1.86, 0.03], [0.16, 0.04, -1.03]]}], "infrared_active_frequencies_cm-1": [-67, 44, 55, 99, 179, 206, 242, 247, 302, 314, 482, 518, 519, 720, 776, 777, 1006, 1019, 1278, 1279], "permittivity_that_each_adds": null, "other_optical_frequencies_cm-1": [-22, 59, 99, 100, 111, 128, 174, 222, 244, 271, 317, 318, 405, 406, 497, 521, 522, 608, 620, 741, 753, 758, 777, 778, 1016, 1024, 1025, 1061, 1284, 1285], "highest_polar_longitudinal_frequency_cm-1": 1413}, "structure": {"cell": {"a": 4.821, "c": 15.237}, "sites": [["Na", "2a", 0, 0, 0.25], ["Na", "2b", 0, 0, 0], ["Al", "4f", "1/3", "2/3", 0.1372], ["B", "4f", "1/3", "2/3", 0.6021], ["O", "2c", "1/3", "2/3", 0.25], ["O", "12i", 0.0394, 0.3923, 0.6022]], "relaxed_in": "r²SCAN", "starting_structure": "a measured one from the Crystallography Open Database"}, "ground_state": {"method": "r²SCAN", "program": "dft", "energy_above_hull_meV_per_atom": 12, "magnetic_order": "none"}, "notes_on_the_results": {"notes": ["The static permittivity is too unsure to count as a result. A vibration at Γ is imaginary, at 67i cm⁻¹, so in r²SCAN the crystal would distort, unless zero-point motion or heat holds it. The ions' response holds only at a minimum. Moving the atoms along the vibration at 67i cm⁻¹ would lower the space group to Cc or C2, or further, depending on how its components are combined. From the electrons and the real vibrations alone, the static permittivity would be 7.69 in the plane of a and b and 17.6 along c, with a mean of 11.0. That leaves out a polar vibration that came out imaginary or at zero, so a real crystal's value may be far higher for a field along that vibration's dipole.", "The lowest optical vibration's kinetic energy is 82% O and 13% Na, and the highest one's 72% B and 28% O.", "By site, the lowest vibration's kinetic energy is 52% O2, 30% O1 and 13% Na1.", "The structure's symmetry forbids piezoelectricity."]}, "run_times": {"this_property": ["r²SCAN DFPT Γ-point phonons, permittivity and Born charges with their ground state (26 atoms, 48 k-points, further k-points of its own for the field's response): 27 s on 16 vCPUs (AMD EPYC)."]}}